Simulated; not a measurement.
{"formula": "MgZrPt2", "space_group": "Fm-3m", "property": "optical response and colour of a metal", "method": {"name": "r²SCAN", "program": "dft", "known_error": "In our tests on 21 metals, its reflectance near 633 nm missed the measured one by 4 percentage points in the median, but by 19 to 28 in copper, TiN and AuAl₂, and in an earlier test by 38 in VN."}, "notes": ["The spectrum is that of independent particles, without local fields or spin–orbit coupling. The free electrons' damping isn't calculated, but taken as 0.1 eV. The transitions between bands are smeared by 0.1 eV, and their lifetimes, which would smooth peaks and dips, are left out.", "A reflectance is a flat surface's at normal incidence, and the colour is that of its mirror reflection in daylight. They and ε are means over polarisations. The film is free-standing and has that mean ε, and the sunlight is AM1.5G. The sphere is far smaller than the wavelength, and a value for a range is a mean over photon energy. The dip is the lowest clear local minimum from 390 to 750 nm, and its place is only rough.", "The lowest plasmon is taken as the first energy at which ε₁ rises through zero with an ε₂ under 2, or under 5 if that zero is sharp. The strongest peak of energy loss can lie far higher. Over 8 eV ε₁ often grazes zero, so the plasmon can be many eV wide, and another zero could have counted. Its energy hasn't been tested against measurement."], "structure": {"cell": {"a": 6.518}, "sites": [["Mg", "4a", 0, 0, 0], ["Zr", "4b", 0.5, 0.5, 0.5], ["Pt", "8c", 0.25, 0.25, 0.25]], "relaxed_in": "r²SCAN", "starting_structure": "a calculated one from the Alexandria database"}, "values": {"unscreened_plasma_energy_of_free_electrons_eV": 6.6, "lowest_plasmon_eV": 12.21, "interband_onset_eV": null, "reflectance_percent": {"450 nm": 37, "550 nm": 36, "633 nm": 52, "650 nm": 57}, "permittivity_at_633_nm": {"ε1": -4.0, "ε2": 6.2}, "dip_in_reflectance": {"wavelength_nm": 400, "reflectance_percent": 32}, "interband_ε2": {"0.5 eV": 92, "0.75 eV": 38, "1 eV": 12, "1.25 eV": 6.8, "1.5 eV": 5.2, "2 eV": 5.7, "3 eV": 7.6, "5 eV": 13}, "plasmonic_quality_−ε1/ε2_at_633_nm": 0.64, "colour_CIELAB": {"L*": 69, "a*": 10, "b*": 3, "C*": 11}, "sunlight_absorbed_by_an_opaque_piece_percent": 34, "daylight_through_a_10_nm_film_percent": 50, "absorption_of_a_small_sphere_in_water_um2_per_um3": {"400 to 700 nm": 26, "700 to 1350 nm": 4.7}, "mean_interband_ε2_from_800_to_2500_nm": 25}, "ground_state": {"method": "r²SCAN", "program": "dft", "energy_above_hull_meV_per_atom": 26, "magnetic_order": "none"}, "notes_on_the_results": {"notes": ["The mean ε₁ first rises through zero at 2.25 eV, but with an ε₂ of 7.1 that is too damped to count as a plasmon. The lowest zero that is sharp, or has little loss, is the plasmon at 12.21 eV.", "Up to 8 eV, the mean ε₂ of the transitions between bands has a local peak of 13 at 5.0 eV. It is already over 1 at 0.3 eV, the lowest energy that is looked at, so no onset is given. A clear window, in which it stays under 1 just above the plasmon, is looked for only where the plasmon lies under 5 eV.", "Between 0.5 and 5 eV, a small sphere of it in water absorbs with its most prominent peak at 1.99 eV, where its cross-section for each volume is 34 μm² per μm³ and ε is −3.4 + 6.2i. The sphere's plasmon needs ε₁ near −3.5 and a small ε₂.", "The remaining notes are on the crystal's structure and ground state.", "The crystal's relaxation began in space group Pmmn with 8 atoms in the primitive cell, and ended within 0.03 Å of the higher symmetry of space group Fm-3m."]}, "run_times": {"this_property": ["r²SCAN single point with independent-particle optics (4 atoms, 1,024 k-points, 68 bands, k·p interpolation between the k-points): 33 s on 4 vCPUs (Intel Xeon)."]}}